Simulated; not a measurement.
{"formula": "Y2CdS4", "space_group": "Fd-3m", "property": "electronic permittivity and Born charges", "method": {"name": "HSE06 perturbation theory, with the ions held, on the structure from r²SCAN+rVV10", "program": "dft", "known_error": "In our tests of HSE06 on 19 crystals without moments, the electronic permittivity was typically 2% from the measured one, and at worst 35% too low."}, "notes": ["The indices and the reflectance, at normal incidence, hold well below the gap and above the vibrations, and the polarisability is by Clausius and Mossotti's relation.", "Tensors have x along a and y in the plane of a and b, and a Born tensor is that of the atom at its site's listed position, with a row for each direction of the field.", "The structure's stability wasn't tested in HSE06.", "The remaining notes are on the crystal's structure and ground state.", "The gap in r²SCAN+rVV10 is typically 20 to 30% too narrow, by our tests."], "caution": "Some of these results are doubtful; see the notes after them.", "values": {"electronic_permittivity": 5.25, "refractive_index": 2.29, "principal_refractive_indices": [2.292, 2.292, 2.292], "birefringence": 0.0, "reflectance_below_the_gap": 0.154, "electronic_polarisability_Å3_per_formula_unit": 24.6, "electronic_permittivity_tensor": [[5.25, 0, 0], [0, 5.25, 0], [0, 0, 5.25]], "born_charges_e": [{"site": "Y", "mean": 3.6, "tensor": [[3.6, 0.38, 0.38], [0.38, 3.6, 0.38], [0.38, 0.38, 3.6]]}, {"site": "Cd", "mean": 2.59}, {"site": "S", "mean": -2.45, "tensor": [[-2.45, -0.22, -0.22], [-0.22, -2.45, -0.22], [-0.22, -0.22, -2.45]]}]}, "structure": {"origin_choice": 2, "cell": {"a": 11.206}, "sites": [["Y", "16c", 0, 0, 0], ["Cd", "8b", 0.375, 0.375, 0.375], ["S", "32e", 0.2434, 0.2434, 0.2434]], "relaxed_in": "r²SCAN+rVV10", "starting_structure": "a calculated one from the Materials Project"}, "ground_state": {"method": "r²SCAN+rVV10", "program": "dft", "energy_above_hull_meV_per_atom": 6, "magnetic_order": "none"}, "notes_on_the_results": {"notes": ["Those differ slightly, which adds to the error of any difference between the runs, and can by itself fail a check.", "The field's k-mesh was a little too coarse. So HSE06's response is corrected by two thirds of the change that r²SCAN shows from that mesh to a converged one, since HSE06's electronic permittivity changed by about that share in our tests. Uncorrected, the mean electronic permittivity is 5.14.", "The remaining notes are on the crystal's structure and ground state.", "Learned potentials relaxed some other structures of this formula and put them higher, and DFT didn't calculate them, so one may still be lower."]}, "run_times": {"this_property": ["HSE06 single point (14 atoms, 16 k-points): 28 s on 16 vCPUs (Intel Xeon).", "HSE06 DFPT permittivity and Born charges with their ground state (14 atoms, 16 k-points): 2.0 min on 16 vCPUs (AMD EPYC).", "r²SCAN DFPT permittivity and Born charges with their ground state (14 atoms, 16 k-points): 39 s on 4 vCPUs (Intel Xeon).", "r²SCAN DFPT permittivity and Born charges with their ground state (14 atoms, 4×4×4 k-mesh, further k-points of its own for the field's response): 19 s on 16 vCPUs (AMD EPYC).", "Together these used 48 vCPU-minutes."]}}